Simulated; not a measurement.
{"formula": "Zr3N4", "space_group": "I-43d", "property": "an insulator's quasiparticle gap, as photoemission measures it", "method": {"name": "a repeat of G₀W₀, starting from the crystal as relaxed in r²SCAN", "program": "VASP 6.6.1", "settings": {"start": "r²SCAN"}, "as_run": ["G₀W₀ was repeated only on a coarser k-mesh and with the smaller bases, with no estimate of the repeat's own error. The corrections for finer meshes and for the largest basis are our DFT code's in both results, and are unchecked."], "by_quantity": ["band gap, least direct gap: G₀W₀ from r²SCAN"], "the_first_calculation_in_general": "One step of many-body perturbation theory corrects a starting functional's band edges for screened exchange and correlation. Excitons, phonons and spin–orbit coupling, which usually lower absorption edges, are left out. Started from r²SCAN it averaged 0.1 eV above 24 simple solids' measured gaps, and started from HSE06 0.3, scattering by 0.2. From r²SCAN, shallow filled d levels left gaps too narrow, by 1.4 eV in CuCl and 0.5 in ZnO, probably partly because our basis is incomplete. Our DFT code calculates the quasiparticle levels. Our own scripts extrapolate them in plane waves and k-points, interpolate the corrections onto the crystal's denser bands, and for heavy atoms may estimate spin–orbit coupling from its effect in r²SCAN."}, "notes": ["VASP repeated G₀W₀ from r²SCAN on the ground state's structure, with its own PAW files, on 8 k-points. VASP also repeated the runs that extrapolate the basis, up to a cutoff of 165 eV in the screening, on a coarse mesh. The corrections for finer meshes and higher cutoffs are our DFT code's."], "caution": "Some of these results are doubtful; see the notes after them.", "structure": {"cell": {"a": 6.776}, "sites": [["Zr", "12a", 0.375, 0, 0.25], ["N", "16c", 0.0647, 0.0647, 0.0647]], "relaxed_in": "r²SCAN", "starting_structure": "a measured one from the Crystallography Open Database"}, "values": {"band_gap_by_G₀W₀_from_r²SCAN_in_eV": 1.48, "least_direct_gap_by_G₀W₀_from_r²SCAN_in_eV": 1.48, "excess_of_the_least_direct_gap_over_the_band_gap_by_G₀W₀_from_r²SCAN_in_eV": 0}, "notes_on_the_results": {"notes": ["Band gap by G₀W₀: 1.48 eV with VASP's runs in place of those of our DFT code, against 1.47 from our DFT code alone.", "G₀W₀ was repeated only on a coarser k-mesh and with the smaller bases, with no estimate of the repeat's own error. The corrections for finer meshes and for the largest basis are our DFT code's in both results, and are unchecked."]}, "run_times": {"this_calculation": ["VASP, G₀W₀@r²SCAN quasiparticle energies with their ground state, 3 runs (14 atoms, 2×2×2 k-mesh): from 2.2 min (416 bands, 100 eV screening cutoff) to 3.7 min (800 bands, 165 eV screening cutoff) on 16 vCPUs, summing to 9.6 min."]}}